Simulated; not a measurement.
{"property": "adsorption energy", "adsorbate": "AlMeCl2", "adsorbate_name": "dichloro(methyl)aluminium", "adsorbate_formula": "CH3AlCl2", "surface": "bare Cu(111)", "series": ["Adsorption of the methylaluminium chlorides on bare Cu(111), changing the number of Cl", "Adsorption of compounds of Al on bare Cu(111), changing the ligands", "Adsorption of AlMeCl2 on the close-packed faces of bare metals, changing the metal", "Adsorption of AlMeCl2 on the metals, nitrides and oxides that meet in selective deposition, changing the surface"], "definition": "The energy of the slab with one adsorbate, less those of the relaxed clean slab and the free adsorbate, so that a negative one means binding. It has no zero-point, thermal or spin–orbit term.", "method": "Plane-wave PAW DFT, with a dipole correction and Gaussian smearing of 0.2 eV, extrapolated to none. r²SCAN+rVV10 relaxed the slabs at a cutoff of 570 eV with a shifted 2×2 mesh, and their energies are single points with a shifted 4×4 mesh. rev-vdW-DF2 and vdW-DF2 each relaxed the lowest structure and its references again, with no search of its own (so a looser form may be lower in it) and with the slab scaled to its own lattice, at 510 eV (570 for vdW-DF2). The free adsorbate is in a box, at Γ with 0.01 eV of smearing. The DFT code's cutoffs are the middle of a smooth edge, and its single points have its search for lower electronic states. The slab's runs have no spin.", "slab": "The slab was cut from the bulk crystal, with 4 atomic layers. The lowest 2 are held at the bulk's places. Its cell has 64 Cu, and one adsorbate on one side, which is 1.14 per nm².", "search": "The learned potential PET-MAD with D3 and another learned potential proposed poses from 240 starts and 48 further moves. DFT took a few steps in 10 trials, and went on to relax 4. The search was for the whole molecule, and didn't look for its reactions, whose products may lie much lower. Starts were put in contact, so a barrier may lie between the gas and a structure here.", "known_errors": "Against 16 measured energies of NH₃ and small organic molecules on Cu, Ag, Au and Pt, r²SCAN+rVV10 failed our check. It missed them by 0.22 eV on average (31% of their mean), always binding too strongly, and changes between like cases by 0.22 eV (42%). The other methods' errors in the energies were 11% in rev-vdW-DF2, 34% in vdW-DF2 and 55% in RPBE (4 cases). None of those adsorbates had Al or Cl. Against the RPA on its own structures, on Cu, Ru, Mo and TiN, r²SCAN+rVV10 bound molecules more strongly by 0.42 eV on average (44%, in 38 cases), and atoms and radicals by 0.45 eV (12%, in 17). rev-vdW-DF2 did so by 21% and 13%. In 70 random cases, two searches that were at least as thorough as this one differed by over 0.05 eV in five (by up to 1.2 eV, or about 50%), and in a sixth only one of them found a minimum with the molecule whole. So a lower structure is missed in a few per cent or more. In 25 cases, 1.3 to 2 times the area moved the energy by 0.02 eV on average (1%), and 0.19 at most. On ten metallic faces two more held layers moved CO's and O's energies by 0.06 eV on average (2%), and by 0.13 at most.", "notes": ["The energies count from a single molecule, but its vapour can be largely dimers or larger clusters, from which it would bind less strongly."], "adsorption_energy_eV": {"r²SCAN+rVV10": -1.54, "rev-vdW-DF2": -1.21, "vdW-DF2": -0.6}, "agreement": "The 3 functionals agree on the sign. They span 0.94 eV, or 61% of r²SCAN+rVV10's value.", "log10_of_the_desorption_rate_per_s": {"about": "Only an estimate, which takes the binding energy for the barrier. Its prefactor of 1e16 per second is assumed, and could be off by two or three powers of ten. Each 0.1 eV of error in the energy is about another, and r²SCAN+rVV10 mostly binds too strongly, so the true rate is probably higher, and may lie outside the range. A reaction may come first.", "150 °C": {"r²SCAN+rVV10": -2, "range_over_the_functionals": [-2, 9]}, "300 °C": {"r²SCAN+rVV10": 2, "range_over_the_functionals": [2, 11]}}, "in_r²SCAN+rVV10": {"geometry": {"about": "A bond here is a distance within 0.4 Å of the sum of two covalent radii, or 0.3 Å with H.", "binding": "Its Al is bonded to 3 Cu of the surface; 2 of its Cl are each bonded to 1 Cu of the surface.", "bonds_to_the_surface": {"adsorbate Al (which had bonds to 1 C and 2 Cl) to surface Cu": {"ang": [2.48, 2.7, 2.71], "bond_index_ICOBI": [0.35, 0.16, 0.15]}, "adsorbate Cl (which had bonds to 1 Al) to surface Cu": {"ang": [2.46, 2.46], "bond_index_ICOBI": [0.1, 0.1]}}, "height_of_its_lowest_Al_over_the_outermost_Cu_ang": 2.2, "its_most_changed_bonds_free_and_adsorbed_ang": {"Al–Cl": [[2.087, 2.233], [2.087, 2.233]], "Al–C": [[1.923, 1.945]], "C–H": [[1.09, 1.092], [1.093, 1.094], [1.092, 1.092]]}, "angles_free_and_adsorbed_deg": {"at its bonded Al": [[116.7, 121.2, 122.1], [102.3, 112.6, 113.0]]}, "largest_move_in_the_slab_but_for_H_ang": {"Cu": 0.1}, "shortest_distance_to_its_periodic_images_ang": 5.81}, "parts_of_the_energy_eV": {"straining_the_slab": 0.06, "straining_the_adsorbate": 1.0, "between_its_periodic_images_without_the_slab": -0.02, "joining_the_two_in_those_shapes": -2.58}, "rVV10's_term_within_the_whole_eV": -0.48, "bader_charges_e": {"net_on_the_adsorbate's_atoms": 0.05, "at_its_closest_bonds_before_and_after": {"adsorbate Cl (which had bonds to 1 Al)": [-0.83, -0.76], "adsorbate Al (which had bonds to 1 C and 2 Cl)": [2.39, 2.28], "surface Cu": [-0.03, -0.44]}}, "dipole_of_the_free_adsorbate_debye": 2.0, "work_function_clean_and_covered_eV": [4.93, 4.98], "d_band_centre_of_the_clean_site_from_the_fermi_level_eV": {"Cu": -2.6}, "structure": {"about": "In Å, from the slab's nearest atom, with z along the outward normal.", "cell_ang": [[10.07, 0.0, 0.0], [-5.035, 8.721, 0.0], [0.0, 0.0, 27.0]], "adsorbate": ["Al 1.30 -1.12 2.10", "C 1.28 -2.61 3.35", "H 1.28 -2.24 4.38", "H 2.15 -3.25 3.21", "H 0.39 -3.23 3.21", "Cl -0.43 0.27 2.41", "Cl 3.05 0.23 2.39"], "nearest_atoms_of_the_slab": ["Cu 0.00 0.00 0.00", "Cu 2.56 -0.01 -0.01", "Cu 1.28 -2.19 -0.13", "Cu 5.08 0.00 -0.11", "Cu 3.80 2.21 -0.11", "Cu -1.25 2.21 -0.11", "Cu -2.52 0.00 -0.11", "Cu 3.80 -2.20 -0.10", "Cu 0.02 -4.36 -0.10", "Cu 2.53 -4.36 -0.10", "Cu -1.24 -2.20 -0.10", "Cu 1.28 2.22 -0.12"]}}, "as_the_other_functionals_relaxed_it": {"rev-vdW-DF2": {"lattice_longer_by_percent": 1.3, "bond_from_its_Al_to_Cu_ang": 2.5}, "vdW-DF2": {"lattice_longer_by_percent": 5.4, "binding": "Its Al is bonded to 1 Cu of the surface.", "bond_from_its_Al_to_Cu_ang": 2.66}}, "orbital_levels_from_the_vacuum_eV": {"about": "An empty level within 1.2 eV of the vacuum is left out.", "r²SCAN+rVV10": {"free_adsorbate": {"highest_filled": -7.84, "lowest_empty": -1.33}}}, "runs_below": "They are those on the slab with its adsorbate, and any that ran out of memory. The references' had like inputs, and are left out with their warnings. The first steps were stopped after six on purpose, which the DFT code can call a failure.", "run_times": ["relaxations with a learned potential, and not DFT (71 atoms): 26 s on one shared H100.", "search for poses with the learned potential PET-MAD-S 1.6.0 and D3 (71 atoms): 1,087 s on 16 vCPUs (AMD EPYC).", "r²SCAN+rVV10 first steps from several poses in the DFT code, 3 runs (71 atoms): 489 to 977 s each on 8 vCPUs (AMD EPYC).", "r²SCAN+rVV10 relaxation, 4 runs (71 atoms): 108 to 434 s each on 8 vCPUs (AMD EPYC).", "r²SCAN+rVV10 single point, 2 runs (71 atoms): 318 to 647 s each on 16 vCPUs (AMD EPYC).", "rev-vdW-DF2 relaxation (71 atoms): 350 s on 8 vCPUs (AMD EPYC).", "rev-vdW-DF2 single point (71 atoms): 82 s on 16 vCPUs (AMD EPYC).", "vdW-DF2 relaxation (71 atoms): 382 s on 8 vCPUs (AMD EPYC).", "vdW-DF2 single point (71 atoms): 119 s on 16 vCPUs (AMD EPYC)."]}